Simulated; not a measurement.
{"formula": "Sr2YTe3", "space_group": "C2/m", "property": "relaxed structure and formation energy", "method": {"name": "r²SCAN+rVV10", "program": "dft"}, "notes": ["A learned potential took the relaxation's first steps, and DFT finished it. No distortion of lower symmetry was looked for, except any that an order of spins or orbitals brings, so the crystal may be unstable against one.", "The values with spin–orbit coupling rest on a further run, with no atom moved. All the others leave it out.", "The hull is built from a list of measured and predicted phases of these elements, in the same method. Most of those were relaxed by a learned potential and then loosely by DFT, which in a few left the potential's cell as it was.", "In our tests the cohesive energies of 22 transition metals missed by 0.4 eV per atom on average, and a compound carries its elements' errors in proportion.", "The states at the Fermi level are averaged over about 0.1 eV.", "A label such as Sr1 counts that element's sites, in the structure's order.", "The formation energy is relative to fcc Sr (ferromagnetic in r²SCAN+rVV10, unlike the real metal; the moments lower that metal by about 8 meV per Sr atom), hcp Y (ferromagnetic in r²SCAN+rVV10, unlike the real metal; the moments lower that metal by about 40 meV per Y atom) and trigonal Te.", "Our list of phases has no other structure of this formula, so none was compared."], "values": {"formation_energy_eV_per_atom": -1.845, "energy_above_hull_meV_per_atom": 42, "cohesive_energy_eV_per_atom": 4.47, "band_gap_eV": 0.0, "states_at_fermi_level_per_eV_per_atom": 0.38, "unenhanced_sommerfeld_coefficient_mJ_per_K2_per_mol_of_atoms": 0.9, "density_g_per_cm3": 5.33, "volume_Å3_per_atom": 33.62, "magnetic_order": "none", "formation_energy_with_spin_orbit_eV_per_atom": -1.836, "band_gap_with_spin_orbit_eV": 0.0, "states_at_fermi_level_with_spin_orbit_per_eV_per_atom": 0.38, "dimensions_of_bonding": 3, "is_polar": false, "nearest_neighbours_Å": {"Y–Te": 3.13, "Sr–Te": 3.23}, "neighbours": {"Sr1": "6 Te (2 at 3.23 and 4 at 3.32 Å) [SrTe₆ octahedron, angles 86 to 94°]", "Sr2": "6 Te (2 at 3.23 and 4 at 3.25 Å) [SrTe₆ octahedron, angles 87 to 93°]", "Sr3": "6 Te (2 at 3.25, 2 at 3.29 and 2 at 3.32 Å) [SrTe₆ octahedron, angles 86 to 95°]", "Y": "6 Te (4 at 3.13 and 2 at 3.14 Å) [YTe₆ octahedron]", "Te1": "2 Y at 3.13 Å and 4 Sr (2 at 3.23 and 2 at 3.29 Å)", "Te2": "2 Y at 3.13 and 3.14 Å and 4 Sr (2 at 3.25 and 2 at 3.32 Å)"}, "lowest_mixture_of_other_formulas": [{"formula": "SrTe", "space_group": "Fm-3m", "share_of_atoms": 0.667, "formation_energy_eV_per_atom": -2.04, "structure_is_from": "the Materials Project"}, {"formula": "YTe", "space_group": "P6_3/mmc", "share_of_atoms": 0.333, "formation_energy_eV_per_atom": -1.578, "structure_is_by_analogy": true}], "energy_above_that_mixture_meV_per_atom": 42}, "structure": {"cell": {"a": 7.884, "b": 13.645, "c": 7.949, "beta": 109.32}, "sites": [["Sr", "2a", 0, 0, 0], ["Sr", "2d", 0, 0.5, 0.5], ["Sr", "4g", 0, 0.3376, 0], ["Y", "4h", 0, 0.167, 0.5], ["Te", "4i", 0.2337, 0, 0.7343], ["Te", "8j", 0.2483, 0.1723, 0.2625]], "relaxed_in": "r²SCAN+rVV10", "before_relaxation": {"source": "a calculated one from the Alexandria database", "space_group": "C2/m", "cell": {"a": 7.937, "b": 13.743, "c": 8.005, "beta": 109.31}, "sites": [["Sr", "2a", 0, 0, 0], ["Sr", "2d", 0, 0.5, 0.5], ["Sr", "4g", 0, 0.3376, 0], ["Y", "4h", 0, 0.1674, 0.5], ["Te", "4i", 0.2325, 0, 0.7333], ["Te", "8j", 0.2481, 0.1726, 0.263]]}}, "notes_on_the_results": {"notes": ["Through their 6 Te, Sr1 and Sr3 each share edges with 8 Sr and 4 Y, and corners with 2 Sr (Sr–Te–Sr 175 to 176°) and 4 Y. Through its 6 Te, Sr2 shares edges with 6 Sr and 6 Y, and corners with 6 Sr (Sr–Te–Sr 175 to 176°). Through its 6 Te, Y shares edges with 9 Sr and 3 Y, and corners with 6 Sr.", "The YTe in the mixture lies 35 meV per atom below a measured form, which is in space group Fm-3m (COD 9008769).", "No lower state came from starting with parallel or opposed spins."], "on_the_method": {"known_error": "On compounds with a large volume per atom in our tests, it missed measured formation enthalpies by 0.06 eV per atom and volumes by 1.7% on average. Its competing phases and elements may have used any of our builds. Put on one zero, their energies agreed within 0.13 meV per atom in nine of ten, but about one magnetic run in fifty ended in another state."}}, "run_times": {"relaxation_and_ground_state": ["The learned potential PET-MAD, first guess at the structure, which DFT may not use (12 atoms): 17 s on 4 vCPUs (Intel Xeon).", "r²SCAN+rVV10 single point (12 atoms, 3×3×3 k-mesh, spin-polarised): 20 s on 4 vCPUs (AMD EPYC).", "r²SCAN+rVV10 single point, 12 runs: from 7 s (12 atoms, 96 k-points, light settings) to 22 s (12 atoms, 240 k-points) on 16 vCPUs, summing to 2.9 min.", "r²SCAN+rVV10 relaxation (12 atoms, 96 k-points, 4 steps): 18 s on 16 vCPUs (AMD EPYC).", "r²SCAN+rVV10 single point with band energies (12 atoms, 5×5×5 k-mesh, bands at 193 k-points): 22 s on 16 vCPUs (AMD EPYC).", "r²SCAN+rVV10 single point with density of states (12 atoms, 60 k-points, 480-point k-mesh for the density of states): 23 s on 16 vCPUs (AMD EPYC).", "r²SCAN+rVV10+SOC single point with density of states (12 atoms, 60 k-points, 480-point k-mesh for the density of states): 65 s on 16 vCPUs (AMD EPYC).", "Together these used 82 vCPU-minutes."]}}